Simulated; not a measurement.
{"formula": "YIrAl2", "space_group": "Cmcm", "property": "electric field gradients and quadrupole couplings", "method": {"name": "r²SCAN", "program": "dft", "known_error": "These runs use's own PAW data, which differ from the ground state's."}, "notes": ["The gradients are for atoms at rest. Vzz is the tensor's principal value of largest size. A coupling is the size of eQVzz/h, for the isotope's tabulated quadrupole moment Q (Stone, IAEA, INDC(NDS)-0833, 2021).", "Spin–orbit coupling is left out, which can move the gradients at and beside Ir. In our tests it moved some heavy elements' by next to nothing, and Bi's in Bi₂Se₃ by over half."], "caution": "Some of these results are doubtful; see the notes after them.", "values": {"sites": {"Y": {"Vzz_1e21_V_per_m2": -11.0, "asymmetry": 0.67}, "Ir": {"Vzz_1e21_V_per_m2": -7.08, "asymmetry": 0.69, "Vzz_axis": "along a", "isotope": "191Ir", "quadrupole_coupling_size_MHz": 140, "highest_NQR_line_MHz": 75.1}, "Al": {"Vzz_1e21_V_per_m2": 2.78, "asymmetry": 0.19, "isotope": "27Al", "quadrupole_coupling_size_MHz": 9.84, "highest_NQR_line_MHz": 2.93}}}, "structure": {"cell": {"a": 4.161, "b": 10.281, "c": 7.129}, "sites": [["Y", "4c", 0, 0.0642, 0.25], ["Ir", "4c", 0, 0.7852, 0.25], ["Al", "8f", 0, 0.3411, 0.0559]], "relaxed_in": "r²SCAN", "starting_structure": "a calculated one from the Open Quantum Materials Database"}, "ground_state": {"method": "r²SCAN", "program": "dft", "energy_above_hull_meV_per_atom": 38, "magnetic_order": "none"}, "notes_on_the_results": {"notes": ["By Löwdin's projections in the DFT code, Ir's d orbitals hold 8.21 electrons, and dxy + dx²−y² − (dxz + dyz)/2 − dz² is −0.01, with z along the axis of Vzz. These counts move charge from anions to cations, so they compare only between sites with like neighbours, and to about 0.03 electron. A positive imbalance makes Vzz more positive, but uneven p orbitals, which aren't counted, often outweigh it.", "The gradient at Ir is less sure than the known error says.", "At Y and Al, a coarser mesh of k-points may change the gradient by up to a quarter, or by 0.04 × 10²¹ V/m² where it is small."]}, "run_times": {"this_property": ["r²SCAN single point with electric field gradients (8 atoms, 2,700 k-points): 66 s on 4 vCPUs (Intel Xeon).", "r²SCAN single point with electric field gradients on a coarser k-mesh as a check (8 atoms, 1,344 k-points): 45 s on 4 vCPUs (Intel Xeon).", "r²SCAN single point (8 atoms, 576 k-points): 17 s on 4 vCPUs (AMD EPYC).", "Together these used 8.5 vCPU-minutes."]}}